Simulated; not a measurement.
{"formula": "MnRh3H4", "space_group": "Pm-3m", "property": "electric field gradients and quadrupole couplings", "method": {"name": "r²SCAN", "program": "dft", "known_error": "In our tests on 74 crystals, none a known magnet or with a U, 83 quadrupole couplings lay typically 10% from the measured ones, but small ones can be far off, and in four salts with nearly degenerate d orbitals Fe's Mössbauer splittings were mostly 1.6 to 3 times too large."}, "notes": ["The gradients are for atoms at rest. Vzz is the tensor's principal value of largest size. A coupling is the size of eQVzz/h, for the isotope's tabulated quadrupole moment Q (Stone, IAEA, INDC(NDS)-0833, 2021). A site's number counts its element's sites in the structure's order.", "The gradients are those of the magnetic state, whose order, uneven filling of the orbitals or slight distortion can give a site a gradient or an asymmetry that the structure's symmetry forbids. Where it makes a site's atoms differ, the largest is given. An NQR line leaves out the hyperfine field of that order, which would split it.", "Our tests had no ²H.", "The remaining notes are on the crystal's structure and ground state.", "r²SCAN can give a metal moments that are too large, or that the real one lacks, and can choose the wrong order."], "caution": "Some of these results are doubtful; see the notes after them.", "structure": {"cell": {"a": 4.013}, "sites": [["Mn", "1a", 0, 0, 0], ["Rh", "3c", 0, 0.5, 0.5], ["H", "1b", 0.5, 0.5, 0.5], ["H", "3d", 0.5, 0, 0]], "relaxed_in": "r²SCAN", "starting_structure": "a calculated one from the Alexandria database"}, "values": {"sites": {"Mn": {"Vzz_1e21_V_per_m2": 0.0}, "Rh": {"Vzz_1e21_V_per_m2": -4.26, "asymmetry": 0.0}, "H1": {"Vzz_1e21_V_per_m2": 0.0}, "H2": {"Vzz_1e21_V_per_m2": 0.28, "asymmetry": 0.0, "Vzz_axis": "along ⟨100⟩ (towards a neighbouring Mn)", "isotope": "2H", "quadrupole_coupling_size_MHz": 0.019, "highest_NQR_line_MHz": 0.014}}}, "ground_state": {"method": "r²SCAN", "program": "dft", "energy_above_hull_meV_per_atom": 0, "magnetic_order": "ferromagnetic"}, "notes_on_the_results": {"notes": ["At Rh, a coarser mesh of k-points may change the gradient by up to a quarter, or by 0.04 × 10²¹ V/m² where it is small."]}, "run_times": {"this_property": ["r²SCAN single point with electric field gradients (8 atoms, 6,912 k-points, spin-polarised): 27 s on 16 vCPUs (Intel Xeon).", "r²SCAN single point with electric field gradients (8 atoms, 2,916 k-points, spin-polarised): 36 s on 4 vCPUs (Intel Xeon).", "Together these used 9.6 vCPU-minutes."]}}